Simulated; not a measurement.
{"formula": "CsAgAlF6", "space_group": "Pnma", "property": "dielectric response", "method": {"name": "r²SCAN finite displacements for the vibrations and the Born charges, by forces and Berry phases, and HSE06 perturbation theory for the electronic permittivity, at 0 K, in its magnetic order", "program": "dft", "known_error": "In our tests of this method on magnetic insulators in which HSE06 gave a value, most of them with a U, the electronic permittivity was typically 5% from the measured one (12 crystals, whose mean errors reached 10%), and the static one typically 7% (15, many measured at room temperature, whose mean errors reached 21%), but no tested crystal had a moment on a 4d or 5d metal."}, "notes": ["Perturbation theory here doesn't take r²SCAN with spin, so the electronic permittivity is HSE06's, on the same structure.", "The indices and the reflectance, at normal incidence, hold well below the gap and above the vibrations, and the polarisability is by Clausius and Mossotti's relation. A single permittivity is a mean over directions, and the single index and the reflectance follow from the mean electronic permittivity. The principal indices are listed lowest first, and the birefringence is their spread.", "Tensors have x along a and y in the plane of a and b, and a Born tensor is that of the atom at its site's listed position, with a row for each direction of the field. An element's sites are numbered in the structure's order.", "The listed frequencies are harmonic, at Γ and transverse, with each degenerate set given once, and a negative one is imaginary. Stability away from Γ wasn't calculated.", "The remaining notes are on the crystal's structure and ground state.", "r²SCAN can choose the wrong magnetic order, or give one to a crystal that really has none."], "caution": "Some of these results are doubtful; see the notes after them.", "values": {"static_permittivity": null, "electronic_permittivity": 2.46, "ionic_permittivity": null, "refractive_index": 1.57, "principal_refractive_indices": [1.505, 1.506, 1.686], "birefringence": 0.181, "reflectance_below_the_gap": 0.049, "electronic_polarisability_Å3_per_formula_unit": 10.7, "static_permittivity_tensor": null, "electronic_permittivity_tensor": [[2.84, 0, 0], [0, 2.27, 0], [0, 0, 2.26]], "born_charges_e": [{"site": "Cs", "mean": 1.34, "tensor": [[1.33, 0, 0.08], [0, 1.35, 0], [0.08, 0, 1.34]]}, {"site": "Ag", "mean": 2.36, "tensor": [[3.02, 0, 0.63], [0, 2.05, 0], [-0.04, 0, 2.01]]}, {"site": "Al", "mean": 3.11, "tensor": [[3.13, -0.11, -0.12], [-0.02, 2.93, -0.61], [0.19, -0.01, 3.28]]}, {"site": "F1", "mean": -1.15, "tensor": [[-0.84, 0, 0.06], [0, -1.67, 0], [0.01, 0, -0.93]]}, {"site": "F2", "mean": -1.18, "tensor": [[-2.3, 0, -0.07], [0, -0.45, 0], [0, 0, -0.78]]}, {"site": "F3", "mean": -1.14, "tensor": [[-0.98, 0.04, 0.23], [0.09, -1.15, -0.26], [0.23, -0.12, -1.3]]}, {"site": "F4", "mean": -1.1, "tensor": [[-1.19, -0.11, -0.24], [-0.13, -0.96, -0.25], [-0.35, -0.2, -1.16]]}], "infrared_active_frequencies_cm-1": [48, 57, 63, 67, 72, 94, 99, 107, 110, 121, 134, 139, 146, 170, 191, 204, 206, 219, 224, 232, 262, 266, 268, 289, 311, 326, 340, 343, 356, 383, 385, 401, 402, 418, 475, 549, 551, 554, 581, 582, 586, 593, 613, 660], "permittivity_that_each_adds": null, "other_optical_frequencies_cm-1": [-43, 37, 39, 42, 46, 52, 56, 65, 69, 75, 84, 85, 86, 93, 94, 102, 105, 110, 111, 118, 132, 133, 144, 150, 156, 171, 175, 193, 200, 211, 233, 257, 261, 271, 310, 310, 313, 316, 323, 338, 338, 346, 349, 353, 360, 363, 371, 381, 391, 405, 409, 426, 429, 475, 527, 532, 552, 578, 594, 601, 603], "highest_polar_longitudinal_frequency_cm-1": 672}, "structure": {"cell": {"a": 7.346, "b": 7.231, "c": 10.349}, "sites": [["Cs", "4c", 0.0271, 0.25, 0.3701], ["Ag", "4c", 0.2062, 0.25, 0.7453], ["Al", "4a", 0, 0, 0], ["F", "4c", 0.0457, 0.25, 0.0034], ["F", "4c", 0.4526, 0.25, 0.8384], ["F", "8d", 0.1237, 0.516, 0.8501], ["F", "8d", 0.2083, 0.5376, 0.0872]], "relaxed_in": "r²SCAN", "starting_structure": "a measured one from the Crystallography Open Database"}, "ground_state": {"method": "r²SCAN", "program": "dft", "energy_above_hull_meV_per_atom": 0, "magnetic_order": "antiferromagnetic"}, "notes_on_the_results": {"notes": ["The static permittivity is too unsure to count as a result. A vibration at Γ is imaginary, at 43i cm⁻¹, so in r²SCAN the crystal would distort, unless zero-point motion or heat holds it. The ions' response holds only at a minimum. Moving the atoms along the vibration at 43i cm⁻¹ would lower the space group to P2_12_12_1. As calculated, the static permittivity would be 6.84 along a, 6.49 along b and 7.26 along c, with a mean of 6.86.", "The lowest optical vibration's kinetic energy is 77% F and 20% Al, and the highest one's 60% Al and 40% F.", "By site, the lowest vibration's kinetic energy is 31% F3, 31% F4, 20% Al and 14% F1.", "Where the gap without exact exchange is narrow or closed, as it is here, HSE06's electronic permittivity can be far off.", "The structure's symmetry forbids piezoelectricity.", "For comparison, the crystal was relaxed again and calculated wholly in PBEsol, with a U of 5 eV on Ag. Its volume there is 0.3% smaller. Its gap on the k-mesh is then 1.56 eV. That gives a mean electronic permittivity of 2.82 and no firm static one, with the lowest vibration at 43i cm⁻¹. That relaxation, and any run in PBEsol with phonons or Berry phases, count in this record's times, but not in its values.", "The remaining notes are on the crystal's structure and ground state.", "Without a U, the gap in r²SCAN of a compound with moments on an open d shell can be several times too narrow."]}, "run_times": {"this_property": ["r²SCAN finite-difference Γ-point phonons with their ground state (36 atoms, 54 k-points, spin-polarised): 41 min on 16 vCPUs (Intel Xeon).", "r²SCAN single point with Berry-phase polarisation, 32 runs (36 atoms, 100 k-points, spin-polarised): 51 s to 3.6 min each on 16 vCPUs (Intel Xeon), summing to 65 min.", "HSE06 single point (36 atoms, 3×3×3 k-mesh, spin-polarised): 6.5 min on 16 vCPUs (Intel Xeon).", "HSE06 DFPT permittivity and Born charges with their ground state (36 atoms, 3×3×3 k-mesh, further k-points of its own for the field's response, spin-polarised): 46 min on 32 vCPUs (Intel Xeon).", "PBEsol+U single point, 2 runs (36 atoms, 24 k-points, spin-polarised): 64 to 87 s each on 4 vCPUs (Intel Xeon).", "PBEsol+U single point (36 atoms, 72 k-points, spin-polarised): 70 s on 16 vCPUs (Intel Xeon).", "PBEsol+U search for the lowest filling of the orbitals (36 atoms, 4 k-points, spin-polarised, light settings): 52 s on 4 vCPUs (Intel Xeon).", "PBEsol+U relaxation (36 atoms, 24 k-points, spin-polarised, 5 steps): 30 s on 16 vCPUs (Intel Xeon).", "PBEsol+U single point with band energies, 2 runs (36 atoms, 72 k-points, spin-polarised): 20 s (bands at 4 k-points) and 58 s (bands at 44 k-points) on 16 vCPUs.", "PBEsol+U DFPT Γ-point phonons, permittivity and Born charges with their ground state (36 atoms, 36 k-points, further k-points of its own for the field's response, spin-polarised): 13 min on 16 vCPUs (Intel Xeon).", "Together these used 59 vCPU-hours."]}}